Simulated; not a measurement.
{"formula": "K2YF5", "space_group": "Pnma", "property": "spin–orbit splittings at the band edges", "method": {"name": "r²SCAN with spin–orbit coupling", "program": "dft", "known_error": "In our tests on 11 semiconductors with no atom heavier than tellurium, r²SCAN's split-off energies were typically 5% under the measured ones (in Carrier and Wei, arXiv:cond-mat/0403409), while its gaps are usually too narrow, and its spin splittings have had only one test against measurement (Sakano et al., arXiv:1205.3005)."}, "notes": ["The bands, and so the gap, were made self-consistent with spin–orbit coupling, with no atom moved.", "The crystal has an inversion, which with time reversal keeps every level twofold, so no band's spins are split.", "The remaining notes are on the crystal's structure and ground state.", "The gap of a halide in r²SCAN is typically 25 to 35% too narrow, by our tests."], "structure": {"cell": {"a": 10.723, "b": 7.244, "c": 6.563}, "sites": [["K", "8d", 0.1709, 0.0035, 0.0359], ["Y", "4c", 0.003, 0.25, 0.5652], ["F", "4c", 0.0122, 0.25, 0.8978], ["F", "4c", 0.1683, 0.25, 0.3705], ["F", "4c", 0.3063, 0.25, 0.8383], ["F", "8d", 0.0761, 0.5351, 0.649]], "relaxed_in": "r²SCAN", "starting_structure": "a measured one from the Crystallography Open Database"}, "values": {"r²SCAN_gap_without_the_coupling_eV": 7.9, "r²SCAN_gap_with_the_coupling_eV": 7.9, "valence_top_at": "Γ", "conduction_bottom_at": "Γ", "valence_spin_splitting_meV": 0, "valence_spin_splitting_coefficient_α_eV_Å": 0, "conduction_spin_splitting_meV": 0, "conduction_spin_splitting_coefficient_α_eV_Å": 0}, "ground_state": {"method": "r²SCAN", "program": "dft", "energy_above_hull_meV_per_atom": 0, "magnetic_order": "none"}, "notes_on_the_results": {"notes": ["Without the coupling, neither edge is a threefold level that lies clear of the other bands, so no split-off energy is given."]}, "run_times": {"this_property": ["r²SCAN+SOC single point with band energies (32 atoms, 24 k-points, with a search for the band edges over many further k-points): 32 s on 16 vCPUs (AMD EPYC)."]}}